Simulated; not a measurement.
{"formula": "SrTm2O4", "space_group": "Pnma", "property": "effective masses", "method": {"name": "r²SCAN without spin–orbit coupling or phonons, as the bare bands' conductivity masses, averaged over each edge's carriers at 300 K", "program": "Our DFT code and BoltzTraP2 26.3.1", "known_error": "We have no test with 4f electrons in the core, and in our tests against HSE06 with spin–orbit coupling, r²SCAN's mean masses were 8% off for the electrons of 12 semiconductors and 13% off for the holes of nine, which were mostly too light."}, "notes": ["A carrier's mass is the harmonic mean over directions.", "The distance to the next band is the least at one k-point, among the states within 0.1 eV of the edge.", "Real 4f levels, which are left out, can lie within the gap, and then take the place of a band edge.", "The remaining notes are on the crystal's structure and ground state.", "Tm is calculated as trivalent, with its 4f electrons held in the core, so their moment and levels are left out. Its PAW file is pslibrary's, regenerated with an added f projector that was set by agreement with VASP.", "Tm's empty 4f level may really lie below the conduction band, and narrow the gap.", "The gap in r²SCAN is usually too narrow, unless a real 4f level lies inside it."], "structure": {"cell": {"a": 9.966, "b": 3.344, "c": 11.744}, "sites": [["Sr", "4c", 0.2467, 0.25, 0.1504], ["Tm", "4c", 0.0745, 0.25, 0.388], ["Tm", "4c", 0.0781, 0.25, 0.8907], ["O", "4c", 0.0747, 0.25, 0.5764], ["O", "4c", 0.2898, 0.25, 0.8296], ["O", "4c", 0.3773, 0.25, 0.5201], ["O", "4c", 0.4827, 0.25, 0.2834]], "relaxed_in": "r²SCAN", "starting_structure": "a measured one from the Crystallography Open Database"}, "values": {"electron_mass_mₑ": 0.72, "electron_masses_by_direction_mₑ": {"along b": 0.48, "along c": 0.8, "along a": 1.2}, "electron_density_of_states_mass_mₑ": 0.77, "effective_density_of_conduction_states_at_300_K_per_cm3": 1.7e+19, "conduction_bottom_at": "Γ", "distance_to_the_next_conduction_band_eV": 0.41, "hole_mass_mₑ": 2.5, "hole_masses_by_direction_mₑ": {"along c": 1.6, "along b": 3.0, "along a": 4.1}, "hole_density_of_states_mass_mₑ": 2.6, "effective_density_of_valence_states_at_300_K_per_cm3": 1e+20, "valence_top_at": "Γ", "distance_to_the_next_valence_band_eV": 0.0}, "ground_state": {"method": "r²SCAN", "program": "our DFT code", "energy_above_hull_meV_per_atom": 0, "magnetic_order_without_4f_moments": "none"}, "run_times": {"this_property": ["Our DFT code, r²SCAN single point with band energies, 6 runs (28 atoms, 24 k-points): from 15 s (bands at 36 k-points) to 67 s (bands at 320 k-points) on 16 vCPUs (AMD EPYC), summing to 3.5 min.", "BoltzTraP2, band interpolation and Boltzmann transport (28 atoms, 10 bands, 378 irreducible k-points): 12 s on 4 vCPUs (AMD EPYC).", "Together these used 57 vCPU-minutes."]}}